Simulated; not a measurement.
{"formula": "Cu2MgSbS4", "space_group": "I-42m", "property": "relaxed structure and formation energy", "method": {"name": "r²SCAN", "program": "dft", "known_error": "On compounds other than oxides and halides in our tests, it missed measured formation enthalpies by 0.06 eV per atom and volumes by 1.6% on average. Its competing phases and elements may have used any of our builds. Put on one zero, their energies agreed within 0.13 meV per atom in nine of ten, but about one magnetic run in fifty ended in another state."}, "notes": ["A learned potential took the relaxation's first steps, and DFT finished it. No distortion of lower symmetry was looked for, except any that an order of spins or orbitals brings, so the crystal may be unstable against one.", "The values with spin–orbit coupling rest on a further run, with no atom moved. All the others leave it out.", "The hull is built from a list of measured and predicted phases of these elements, in the same method. Most of those were relaxed by a learned potential and then loosely by DFT, which in a few left the potential's cell as it was.", "In our tests the cohesive energies of 22 transition metals missed by 0.4 eV per atom on average, and a compound carries its elements' errors in proportion.", "The states at the Fermi level are averaged over about 0.1 eV.", "Our list of phases has no other structure of this formula, so none was compared."], "structure": {"cell": {"a": 5.576, "c": 10.96}, "sites": [["Cu", "4d", 0, 0.5, 0.25], ["Mg", "2a", 0, 0, 0], ["Sb", "2b", 0, 0, 0.5], ["S", "8i", 0.2417, 0.2417, 0.1407]], "relaxed_in": "r²SCAN", "before_relaxation": {"source": "a calculated one from the Alexandria database", "space_group": "I-42m", "cell": {"a": 5.626, "c": 11.004}, "sites": [["Cu", "4d", 0, 0.5, 0.25], ["Mg", "2a", 0, 0, 0], ["Sb", "2b", 0, 0, 0.5], ["S", "8i", 0.2419, 0.2419, 0.141]]}}, "values": {"formation_energy_eV_per_atom": -0.55, "energy_above_hull_meV_per_atom": 121, "cohesive_energy_eV_per_atom": 3.53, "band_gap_eV": 0.0, "states_at_fermi_level_per_eV_per_atom": 0.43, "unenhanced_sommerfeld_coefficient_mJ_per_K2_per_mol_of_atoms": 1.0, "density_g_per_cm3": 3.91, "volume_Å3_per_atom": 21.29, "magnetic_order": "none", "formation_energy_with_spin_orbit_eV_per_atom": -0.547, "band_gap_with_spin_orbit_eV": 0.0, "states_at_fermi_level_with_spin_orbit_per_eV_per_atom": 0.43, "dimensions_of_bonding": 3, "is_polar": false, "nearest_neighbours_Å": {"Cu–S": 2.31, "Mg–S": 2.45, "Sb–S": 2.55}, "neighbours": {"Cu": "4 S at 2.31 Å [CuS₄ tetrahedron, angles 106 to 117°]", "Mg": "4 S at 2.45 Å [MgS₄ tetrahedron, angles 102 to 113°]", "Sb": "4 S at 2.55 Å [SbS₄ tetrahedron]", "S": "2 Cu at 2.31 Å, 1 Mg at 2.45 Å and 1 Sb at 2.55 Å"}, "shortest_distances_of_other_pairs_Å": {"Cu–Mg": 3.91, "Cu–Sb": 3.91, "Cu–Cu": 3.94, "Mg–Sb": 3.94}, "lowest_mixture_of_other_formulas": [{"formula": "Cu9Sb4S12", "space_group": "R3", "share_of_atoms": 0.694, "formation_energy_eV_per_atom": -0.347, "structure_is_by_analogy": true}, {"formula": "MgS", "space_group": "Fm-3m", "share_of_atoms": 0.236, "formation_energy_eV_per_atom": -1.677, "structure_is_from": "the Materials Project"}, {"formula": "MgSb2S4", "space_group": "C2/m", "share_of_atoms": 0.049, "formation_energy_eV_per_atom": -0.707, "structure_is_by_analogy": true}, {"formula": "S", "share_of_atoms": 0.021}], "energy_above_that_mixture_meV_per_atom": 121}, "notes_on_the_results": {"notes": ["Through its 4 S, Cu shares corners with 4 Cu (Cu–S–Cu 117°), 4 Mg and 4 Sb. Through its 4 S, Mg shares corners with 8 Cu and 4 Sb. Through its 4 S, Sb shares corners with 8 Cu and 4 Mg.", "The formation energy is relative to fcc Cu, hcp Mg, rhombohedral Sb and orthorhombic S₈.", "No lower state came from starting with parallel or opposed spins. The first, coarse run had moments, which died in the relaxation."]}, "run_times": {"relaxation_and_ground_state": ["The learned potential PET-MAD, first guess at the structure, which DFT may not use (8 atoms): 14 s on 4 vCPUs (AMD EPYC).", "r²SCAN single point, 10 runs: from 7 s (8 atoms, 200 k-points, light settings) to 22 s (16 atoms, 100 k-points, spin-polarised, light settings) on 4 vCPUs, summing to 2.2 min.", "r²SCAN single point, 2 runs (16 atoms, 128 k-points, spin-polarised, light settings): 10 to 12 s each on 16 vCPUs (AMD EPYC).", "r²SCAN relaxation, 2 runs (8 atoms, 245 k-points, spin-polarised, 5 steps): 12 to 15 s each on 16 vCPUs (AMD EPYC).", "r²SCAN single point with band energies (8 atoms, 245 k-points, bands at 114 k-points): 27 s on 4 vCPUs (Intel Xeon).", "r²SCAN single point with density of states (8 atoms, 147 k-points, 1,176-point k-mesh for the density of states): 20 s on 4 vCPUs (AMD EPYC).", "r²SCAN+SOC single point with density of states (8 atoms, 147 k-points, 1,176-point k-mesh for the density of states): 16 s on 16 vCPUs (AMD EPYC).", "Together these used 30 vCPU-minutes."]}}